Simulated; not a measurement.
{"formula": "Tl2MnSnF6", "space_group": "R-3", "property": "orbital make-up of the electronic states", "method": {"name": "r²SCAN+U (U = 1.7 eV on Mn), with Löwdin's projections of the states", "program": "our DFT code", "known_error": "In our tests on eleven compounds of Cr to Ni, VASP's U, which acts on other orbitals than our DFT code's, gave the d states 1 to 9 points more of the valence edge, in one made the lowest empty state another band's, and moved the d states' centre up by up to 0.4 eV and the anion's p down by up to 0.6 in the five where those were compared, while another choice of orbitals often changes a share by 10 to 60% of itself."}, "notes": ["Our DFT code projects the states on free atoms' orbitals, made orthogonal by Löwdin's method, and our own script averages over energy, so counts and shares are approximate.", "A shell's centre is the mean energy of the middle 80% of its filled states, over all its element's atoms, and its marks are the means around their 10% and 90% points. Its count includes its share of the bonds, so a formally empty shell has one too.", "What a shell has below the lowest energy that is counted, as in the 2s bands of N, O and F, is left out, so its count can be short.", "Energies are from the valence-band top, and states are counted down to −12 eV, or −17 for Tl 6s and Sn 5s. A shell may have gaps between its marks, so its centre is a mean and needn't be a level. Weight in a distant band can pull a mark far out, and the centre too.", "The U lowers the filled states of the shell that it acts on and raises the empty ones, so these figures depend on its size.", "The shares of the highest filled and the lowest empty state are means over any states that are degenerate with them. Those within 0.3 eV can differ, since a flatter band nearby can outweigh that state.", "The rest of the states lies in shells that aren't named, such as most elements' outer s, or in no orbital, as between the atoms. Most metals' empty p shells aren't projected on, so their neighbours' counts and shares take in part of that weight.", "These states are calculated without spin–orbit coupling, which would split Sn 5p and Tl 6p.", "The remaining notes are on the crystal's structure and ground state.", "In our tests on five chlorides and bromides, the gap in r²SCAN with a U was up to 1.5 eV too narrow. We have tested no fluoride, whose gap may be several eV too narrow.", "With spin–orbit coupling a gap in r²SCAN+U is usually too narrow, so it needn't be nearer the real one than the gap without.", "r²SCAN+U can choose the wrong magnetic order, or give one to a crystal that really has none."], "structure": {"cell": {"a": 6.375, "c": 14.838}, "sites": [["Tl", "6c", 0, 0, 0.2428], ["Mn", "3a", 0, 0, 0], ["Sn", "3b", 0, 0, 0.5], ["F", "18f", 0.0313, 0.4606, 0.7515]], "relaxed_in": "r²SCAN+U (U = 1.7 eV on Mn)", "starting_structure": "a calculated one from the Alexandria database"}, "values": {"filled_shells": {"Tl 6s": {"electrons_per_atom": 1.9, "centre_eV": -4.21, "lower_mark_eV": -6.3, "upper_mark_eV": -2.5}, "Tl 6p": {"electrons_per_atom": 0.5, "centre_eV": -4.76, "lower_mark_eV": -6.4, "upper_mark_eV": -2.2}, "Mn 3d": {"electrons_per_atom": 5.1, "centre_eV": -2.3, "lower_mark_eV": -5.6, "upper_mark_eV": -0.5}, "Sn 5s": {"electrons_per_atom": 1.8, "centre_eV": -4.15, "lower_mark_eV": -7.8, "upper_mark_eV": -0.5}, "Sn 5p": {"electrons_per_atom": 0.8, "centre_eV": -5.72, "lower_mark_eV": -6.4, "upper_mark_eV": -3.3}, "F 2p": {"electrons_per_atom": 5.7, "centre_eV": -4.72, "lower_mark_eV": -6.2, "upper_mark_eV": -3.1}}, "shares_within_0.3_eV_of_the_valence_band_top_percent": {"Mn 3d": 38, "F 2p": 37, "Sn 5s": 19, "Tl 6p": 2, "Sn 5p": 1, "Tl 6s": 1, "the rest": 2}, "shares_within_0.3_eV_of_the_conduction_band_bottom_percent": {"Tl 6p": 53, "Sn 5p": 23, "F 2p": 8, "Tl 6s": 3, "Mn 3d": 1, "the rest": 11}, "shares_of_the_highest_filled_state_percent": {"F 2p": 39, "Mn 3d": 35, "Sn 5s": 21, "Tl 6p": 2, "Tl 6s": 1, "Sn 5p": 1, "the rest": 2}, "shares_of_the_lowest_empty_state_percent": {"Tl 6p": 56, "Sn 5p": 22, "F 2p": 9, "Tl 6s": 2, "Mn 3d": 1, "the rest": 11}}, "ground_state": {"method": "r²SCAN+U", "program": "our DFT code", "energy_above_hull_meV_per_atom": 80, "magnetic_order": "antiferromagnetic"}, "run_times": {"this_property": ["Our DFT code, r²SCAN+U single point with density of states (20 atoms, 75 k-points, 726-point k-mesh for the density of states, spin-polarised): 5.1 min on 16 vCPUs (Intel Xeon)."]}}